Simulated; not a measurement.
{"formula": "FeAl", "space_group": "Cm", "property": "altermagnetism and spin splitting", "method": {"name": "r²SCAN", "program": "dft", "known_error": "Its classing of a given order agreed with a second analysis for all 137 antiferromagnets in our tests, so it is as sure as the calculated order and structure."}, "notes": ["In the calculated order, spins are parallel out to 3.10 Å, and opposed in all of the Fe1–Fe2 pairs at 3.16 Å and in none of the Fe2–Fe3 pairs at 4.20 Å. An element's sites are numbered as they come in the structure. The real crystal's pattern can be another.", "The remaining notes are on the crystal's structure and ground state.", "r²SCAN puts the magnetic metals Cr, Fe and Co too low in energy beside many of their compounds, so one that has been made can seem unstable, most of all where that element is among its competing phases.", "r²SCAN can give a metal moments that are too large, or that the real one lacks, and can choose the wrong order."], "structure": {"cell": {"a": 8.989, "b": 2.957, "c": 6.214, "beta": 110.2}, "sites": [["Fe", "2a", 0, 0, 0], ["Fe", "2a", 0.0229, 0, 0.5036], ["Fe", "2a", 0.3673, 0, 0.1867], ["Al", "2a", 0.3565, 0, 0.6655], ["Al", "2a", 0.675, 0, 0.3123], ["Al", "2a", 0.6784, 0, 0.8566]], "relaxed_in": "r²SCAN", "starting_structure": "a calculated one from the Alexandria database"}, "values": {"is_altermagnet": false, "largest_spin_moment_within_a_sphere_μB": 2.71}, "measured": ["Measured on AlFe (Pm-3m): ordered moment 0 μB (for Fe)."], "ground_state": {"method": "r²SCAN", "program": "dft", "energy_above_hull_meV_per_atom": 43, "magnetic_order": "antiferromagnetic"}, "notes_on_the_results": {"notes": ["It isn't an altermagnet, since a translation takes one spin's atoms to the other's, which makes the two spins' bands the same at every k-point. None of the orders that were searched is one.", "The remaining notes are on the crystal's structure and ground state.", "Another structure of this formula, one built by analogy with a form of FeGa, in space group R-3m, lies 32 meV per atom below the crystal."]}}